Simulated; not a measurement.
{"formula": "SrRhAl6", "space_group": "P4/mmm", "property": "electric field gradients and quadrupole couplings", "method": {"name": "r²SCAN", "program": "dft", "known_error": "In our tests on 74 crystals, 83 quadrupole couplings of various elements lay typically 10% from the measured ones, and within 25% four times in five, though small ones can be far off."}, "notes": ["The gradients are for atoms at rest. Vzz is the tensor's principal value of largest size. A coupling is the size of eQVzz/h, for the isotope's tabulated quadrupole moment Q (Stone, IAEA, INDC(NDS)-0833, 2021). A site's number counts its element's sites in the structure's order."], "caution": "Some of these results are doubtful; see the notes after them.", "structure": {"cell": {"a": 4.292, "c": 8.56}, "sites": [["Sr", "1a", 0, 0, 0], ["Rh", "1b", 0, 0, 0.5], ["Al", "2h", 0.5, 0.5, 0.1506], ["Al", "4i", 0, 0.5, 0.341]], "relaxed_in": "r²SCAN", "starting_structure": "a calculated one from the Alexandria database"}, "values": {"sites": {"Sr": {"Vzz_1e21_V_per_m2": 4.45, "asymmetry": 0.0, "isotope": "87Sr", "quadrupole_coupling_size_MHz": 32.8, "highest_NQR_line_MHz": 5.47}, "Rh": {"Vzz_1e21_V_per_m2": 1.75, "asymmetry": 0.0}, "Al1": {"Vzz_1e21_V_per_m2": -1.02, "asymmetry": 0.0, "Vzz_axis": "along c (towards a neighbouring Al)", "isotope": "27Al", "quadrupole_coupling_size_MHz": 3.62, "highest_NQR_line_MHz": 1.09}, "Al2": {"Vzz_1e21_V_per_m2": 2.04, "asymmetry": 0.08, "Vzz_axis": "at right angles to c", "isotope": "27Al", "quadrupole_coupling_size_MHz": 7.24, "highest_NQR_line_MHz": 2.17}}}, "ground_state": {"method": "r²SCAN", "program": "dft", "energy_above_hull_meV_per_atom": 55, "magnetic_order": "none"}, "notes_on_the_results": {"notes": ["By Löwdin's projections, Al1's p orbital along the axis of Vzz holds 0.79 electrons, and the two across it 0.76 each on average; Al2's p orbital along the axis of Vzz holds 0.60 electrons, and the two across it 0.72 each on average. These counts move charge from anions to cations, so they compare only between sites with like neighbours, and to about 0.03 electron. In our tests an imbalance of under 0.2 electron followed the gradient poorly.", "At Sr and Rh, a coarser mesh of k-points may change the gradient by up to a quarter, or by 0.04 × 10²¹ V/m² where it is small."]}, "run_times": {"this_property": ["r²SCAN single point with electric field gradients (8 atoms, 2,560 k-points): 7 s on 16 vCPUs (AMD EPYC).", "r²SCAN single point with electric field gradients (8 atoms, 1,210 k-points): 12 s on 4 vCPUs (AMD EPYC).", "r²SCAN single point (8 atoms, 512 k-points): 12 s on 4 vCPUs (AMD EPYC).", "Together these used 3.5 vCPU-minutes."]}}